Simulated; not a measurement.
{"series": "Ions by the loss of NMe3 from Ga(NMe3)X2, in the gas", "what_changes": "the ligand X", "about": "These values are gathered from the members' own records, and the series may have further members that aren't given here. A pair of members is compared in the methods that have both. The methods disagree on it if two put it in opposite orders, each by more than any stated margin, and it's otherwise too close to tell if one is within that margin. Signs are counted likewise. A percentage is null where the mean size is within the margin. Agreement between methods doesn't show that they're right.", "quantities": [{"quantity": "the threshold at 0 K of dissociative ionisation, in eV", "methods_and_checks": ["A threshold is the least energy that an electron has to bring for the parts at rest, with no barrier or resonance calculated, and a negative one means that the step gives out energy. Single points in PySCF, in a triple-zeta basis with diffuse functions (quadruple zeta for CCSD(T)), on ωB97X-D3(BJ) structures, with a shared spin–orbit shift and, unless the value is vertical, zero-point energy. A member may never have been made. Each ion has the lowest form that any start reached. Other isomers weren't searched for, and may lie lower. The check that follows covers only the members that are marked as within it. On 16 measured thresholds of dissociative ionisation (of halomethanes, three hydrides and three carbonyls), ωB97M-V is off by a mean of 0.25 eV (2.1%), which passes the limit of 3% that was set beforehand, as do its trends."], "members": [{"member": "e⁻ + GaH2(NMe3) → GaH2⁺ + NMe3 + 2 e⁻ (X = H)", "ωB97M-V": 7.85, "PBE0-D3(BJ)": 7.95, "r²SCAN-D4": 8.14, "B2GP-PLYP-D3(BJ)": 7.93, "CCSD(T)": 8.01}, {"member": "e⁻ + GaMe2(NMe3) → GaMe2⁺ + NMe3 + 2 e⁻ (X = Me)", "ωB97M-V": 6.61, "PBE0-D3(BJ)": 6.62, "r²SCAN-D4": 6.78, "B2GP-PLYP-D3(BJ)": 6.67, "CCSD(T)": 6.81}, {"member": "e⁻ + GaCl2(NMe3) → GaCl2⁺ + NMe3 + 2 e⁻ (X = Cl)", "ωB97M-V": 9.33, "PBE0-D3(BJ)": 9.37, "r²SCAN-D4": 9.51, "B2GP-PLYP-D3(BJ)": 9.4, "CCSD(T)": 9.44}], "agreement": {"margin": 0.05, "all methods": {"on_each_member's_sign": {"agree": 3, "disagree": 0}, "on_each_pair's_order": {"agree": 3, "disagree": 0}}, "PBE0-D3(BJ) against ωB97M-V": {"on_each_member's_sign": {"agree": 3, "disagree": 0}, "on_each_pair's_order": {"agree": 3, "disagree": 0}, "mean_difference": 0.05, "mean_absolute_difference_as_percent_of_the_mean_size": 0.6, "mean_absolute_difference_in_changes_between_members_as_percent_of_their_mean_size": 3.3}, "r²SCAN-D4 against ωB97M-V": {"on_each_member's_sign": {"agree": 3, "disagree": 0}, "on_each_pair's_order": {"agree": 3, "disagree": 0}, "mean_difference": 0.213, "mean_absolute_difference_as_percent_of_the_mean_size": 2.7, "mean_absolute_difference_in_changes_between_members_as_percent_of_their_mean_size": 4.4}, "B2GP-PLYP-D3(BJ) against ωB97M-V": {"on_each_member's_sign": {"agree": 3, "disagree": 0}, "on_each_pair's_order": {"agree": 3, "disagree": 0}, "mean_difference": 0.07, "mean_absolute_difference_as_percent_of_the_mean_size": 0.9, "mean_absolute_difference_in_changes_between_members_as_percent_of_their_mean_size": 0.7}, "CCSD(T) against ωB97M-V": {"on_each_member's_sign": {"agree": 3, "disagree": 0}, "on_each_pair's_order": {"agree": 3, "disagree": 0}, "mean_difference": 0.157, "mean_absolute_difference_as_percent_of_the_mean_size": 2.0, "mean_absolute_difference_in_changes_between_members_as_percent_of_their_mean_size": 3.3}}}, {"quantity": "the threshold at 0 K of dissociative attachment, with the electron on what remains, in eV", "methods_and_checks": ["A threshold is the least energy that an electron has to bring for the parts at rest, with no barrier or resonance calculated, and a negative one means that the step gives out energy. Single points in PySCF, in a triple-zeta basis with diffuse functions (quadruple zeta for CCSD(T)), on ωB97X-D3(BJ) structures, with a shared spin–orbit shift and, unless the value is vertical, zero-point energy. A member may never have been made. Each ion has the lowest form that any start reached. Other isomers weren't searched for, and may lie lower. Thresholds of attachment aren't checked against measurements."], "members": [{"member": "e⁻ + GaH2(NMe3) → GaH2⁻ + NMe3 (X = H)", "ωB97M-V": -0.29, "PBE0-D3(BJ)": -0.21, "r²SCAN-D4": -0.12, "B2GP-PLYP-D3(BJ)": -0.09, "CCSD(T)": -0.18}, {"member": "e⁻ + GaMe2(NMe3) → GaMe2⁻ + NMe3 (X = Me)", "ωB97M-V": -0.25, "PBE0-D3(BJ)": -0.17, "r²SCAN-D4": -0.11, "B2GP-PLYP-D3(BJ)": -0.13, "CCSD(T)": -0.19}, {"member": "e⁻ + GaCl2(NMe3) → GaCl2⁻ + NMe3 (X = Cl)", "ωB97M-V": -1.9, "PBE0-D3(BJ)": -1.79, "r²SCAN-D4": -1.7, "B2GP-PLYP-D3(BJ)": -1.74, "CCSD(T)": -1.78}], "agreement": {"margin": 0.05, "all methods": {"on_each_member's_sign": {"agree": 3, "disagree": 0}, "on_each_pair's_order": {"agree": 2, "disagree": 0, "too_close_to_tell": 1}}, "PBE0-D3(BJ) against ωB97M-V": {"on_each_member's_sign": {"agree": 3, "disagree": 0}, "on_each_pair's_order": {"agree": 2, "disagree": 0, "too_close_to_tell": 1}, "mean_difference": 0.09, "mean_absolute_difference_as_percent_of_the_mean_size": 11.1, "mean_absolute_difference_in_changes_between_members_as_percent_of_their_mean_size": 1.8}, "r²SCAN-D4 against ωB97M-V": {"on_each_member's_sign": {"agree": 3, "disagree": 0}, "on_each_pair's_order": {"agree": 2, "disagree": 0, "too_close_to_tell": 1}, "mean_difference": 0.17, "mean_absolute_difference_as_percent_of_the_mean_size": 20.9, "mean_absolute_difference_in_changes_between_members_as_percent_of_their_mean_size": 3.6}, "B2GP-PLYP-D3(BJ) against ωB97M-V": {"on_each_member's_sign": {"agree": 3, "disagree": 0}, "on_each_pair's_order": {"agree": 2, "disagree": 0, "too_close_to_tell": 1}, "mean_difference": 0.16, "mean_absolute_difference_as_percent_of_the_mean_size": 19.7, "mean_absolute_difference_in_changes_between_members_as_percent_of_their_mean_size": 4.8}, "CCSD(T) against ωB97M-V": {"on_each_member's_sign": {"agree": 3, "disagree": 0}, "on_each_pair's_order": {"agree": 2, "disagree": 0, "too_close_to_tell": 1}, "mean_difference": 0.0967, "mean_absolute_difference_as_percent_of_the_mean_size": 11.9, "mean_absolute_difference_in_changes_between_members_as_percent_of_their_mean_size": 3.6}}}]}